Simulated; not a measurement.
{"formula": "Tm6Co2Ga", "space_group": "Immm", "property": "magnetic ground state among collinear orders", "method": {"name": "r²SCAN", "program": "our DFT code", "known_error": "On metals of V to Ni other than oxides and halides in our tests, it told rightly whether a magnet has a net moment or is an antiferromagnet in 82 of 96, made strong magnets' net moments 14% too large on average, and gave moments to 13 of 22 that have no magnetic order. Its competing phases and elements may have used any of our builds. Put on one zero, their energies agreed within 0.13 meV per atom in nine of ten, but about one magnetic run in fifty ended in another state."}, "notes": ["The moments are spins alone, and a site's is that within a sphere whose radius is about 0.4 of its atom's shortest bond.", "A label such as Tm1 counts that element's sites, in the structure's order.", "Tm is calculated as trivalent, with its 4f electrons held in the core, so their moment and levels are left out. Its PAW file is pslibrary's, regenerated with an added f projector that was set by agreement with VASP.", "r²SCAN puts the magnetic metals Cr, Fe and Co too low in energy beside many of their compounds, so one that has been made can seem unstable, most of all where that element is among its competing phases.", "Plain r²SCAN's moments in the antiferromagnetic metals that we tested were about right where the measured ones are large, but 1 to 2 μB too high where those are about 2 μB or less. Plain r²SCAN also gives moments, small or large, to many metals that have no magnetic order."], "caution": "Some of these results are doubtful; see the notes after them.", "structure": {"cell": {"a": 9.055, "b": 9.369, "c": 9.61}, "sites": [["Tm", "8l", 0, 0.3025, 0.2389], ["Tm", "8m", 0.1886, 0, 0.1726], ["Tm", "8n", 0.2803, 0.3196, 0], ["Co", "4g", 0, 0.1609, 0], ["Co", "4i", 0, 0, 0.3855], ["Ga", "2b", 0, 0.5, 0.5], ["Ga", "2d", 0.5, 0, 0.5]], "relaxed_in": "r²SCAN", "starting_structure": "a calculated one from the Materials Project"}, "values": {"magnetic_order_without_4f_moments": "antiferromagnetic", "kind_of_order_is_decided_in_this_method": true, "net_moment_without_4f_moments_μB_per_formula_unit": 0.0, "site_moments_without_4f_moments_μB": {"Tm1": [0.07, -0.07], "Tm2": [0.06, -0.06], "Co1": [0.57, -0.57], "Co2": [0.63, -0.63]}, "list_of_orders": [{"order": "the ground state's order (spins opposed in none of the Co1–Co2 pairs at 3.99 Å, all at 5.64 Å and all of the Co2–Co2 pairs at 7.01 Å)", "energy_meV_per_magnetic_atom": -3.9}, {"order": "spins opposed in all of the Co1–Co2 pairs at 3.99 Å, half at 5.64 Å and half of the Co2–Co2 pairs at 7.01 Å", "energy_meV_per_magnetic_atom": -1.2}, {"order": "parallel spins (0.5 μB on only half of the Co)", "energy_meV_per_magnetic_atom": 0}]}, "ground_state": {"method": "r²SCAN", "program": "our DFT code", "energy_above_hull_meV_per_atom": 10}, "notes_on_the_results": {"notes": ["By their coarse meshes of k-points, the list's energies can be several meV off.", "Spins are parallel out to 4.00 Å, and opposed in all of the Co1–Co2 pairs at 5.64 Å and in none at 6.09 Å. The spins form alternating (100) layers, 4.5 Å apart. DFT often gives a metal weak moments, outside its 4f shells, that the real one lacks, so this one's may not be real.", "This is the lowest state found from nine collinear starts. The list's distances and energies, per Co, are from rougher runs with fewer k-points, on the structure relaxed from parallel spins. With the two compared states relaxed and with the full k-points, this state lies 4.6 meV per Co below parallel spins. The list leaves out further states, from +0.7 up."]}}